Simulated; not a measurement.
{"formula": "Cu3PS4", "space_group": "Pmn2_1", "property": "relaxed structure and ground state", "method": {"name": "r²SCAN", "program": "VASP 6.6.1", "in_general": "The crystal is relaxed with density functional theory in VASP, a plane-wave PAW code, using r²SCAN, a meta-GGA functional, with spin. DFT starts from a learned potential's guess (PET-MAD or PET-OMat) where that lies near the starting structure, and from the starting structure too where the guess goes far. A few collinear magnetic orders are tried wherever a moment survives, and the relaxation keeps the starting symmetry unless such an order lowers it. All this is at 0 K, for perfectly ordered crystals, without zero-point energy, spin–orbit coupling, a Hubbard U or long-range dispersion forces. VASP gives the energies, forces and stresses, and our own optimiser moves the atoms and the cell, with the stress corrected for the finite cutoff."}, "values": {"volume_Å3_per_atom": 17.12, "density_g_per_cm3": 4.24, "formation_energy_eV_per_atom": -0.375, "cohesive_energy_eV_per_atom": 3.72, "band_gap_eV": 1.39, "least_direct_gap_eV": 1.45, "magnetic_order": "none"}, "structure": {"cell": {"a": 7.221, "b": 6.285, "c": 6.034}, "sites": [["Cu", "2a", 0, 0.1503, 0], ["Cu", "4b", 0.2471, 0.3252, 0.4927], ["P", "2a", 0, 0.8257, 0.5034], ["S", "2a", 0, 0.1358, 0.6231], ["S", "2a", 0, 0.8206, 0.1588], ["S", "4b", 0.2373, 0.6684, 0.6186]], "relaxed_in": "r²SCAN", "starting_structure": "a measured one from the Crystallography Open Database", "before_relaxation": {"space_group": "Pmn2_1", "cell": {"a": 7.282, "b": 6.339, "c": 6.075}, "sites": [["Cu", "2a", 0, 0.1475, 0], ["Cu", "4b", 0.2456, 0.3216, 0.489], ["P", "2a", 0, 0.8234, 0.5016], ["S", "2a", 0, 0.1281, 0.6193], ["S", "2a", 0, 0.8175, 0.1601], ["S", "4b", 0.233, 0.668, 0.6119]]}}, "measured": ["Measured at an unlisted temperature: a = 7.282 Å, b = 6.339 Å and c = 6.075 Å (Zeitschrift für Kristallographie 217, 51, 2002; COD 8104123). The relaxed volume is 2.4% smaller. In the measured cell, the relaxed fractional coordinates put every atom within 0.05 Å of its measured place."], "notes_on_the_results": {"notes": ["Relaxed Cu₃PS₄: space group Pmn2_1, 16 atoms in the primitive cell, 17.12 Å³ per atom, 4.24 g/cm³", "Neighbours: Cu1 has 4 S (2 at 2.28 and 2 at 2.33 Å) [CuS₄ tetrahedron]. Cu2 has 4 S (1 at 2.26, 2 at 2.28 and 1 at 2.29 Å) [CuS₄ tetrahedron, angles 105 to 114°]. P has 4 S (2 at 2.08 and 2 at 2.10 Å). S1 has 1 P at 2.08 Å and 3 Cu at 2.28 Å. S2 has 1 P at 2.08 Å and 3 Cu at 2.28 Å. S3 has 1 P at 2.10 Å and 3 Cu (1 at 2.26, 1 at 2.29 and 1 at 2.33 Å). The shortest Cu–Cu distance is 3.50 Å.", "Formation energy: −0.375 eV per atom, from fcc Cu (space group Fm-3m), black P (space group Cmce; measured enthalpies usually start from red P or else from white P, which lies higher) and orthorhombic S₈ (space group Fddd).", "Magnetism: no moments survive from a start with parallel spins.", "Band gap (r²SCAN): 1.39 eV, indirect, from the zone-boundary point k = (0, 0.5, 0) to a point near k = (0, 0, 0.4). The least direct gap is 1.45 eV, at Γ. Here k is in the reciprocal axes of the conventional cell."]}, "run_times": {"this_calculation": ["VASP, r²SCAN single point, 2 runs (16 atoms): 4.7 min (3×3×3 k-mesh, spin-polarised, light settings) and 5.6 min (72 k-points) on 4 vCPUs (AMD EPYC).", "The learned potential PET-OMat, finite-difference Hessian to precondition DFT's relaxation (16 atoms): 12 s on 4 vCPUs (Intel Xeon).", "VASP, r²SCAN relaxation (16 atoms, 3×3×3 k-mesh, 2 steps): 2.7 min on 16 vCPUs (AMD EPYC).", "VASP, r²SCAN single point with band energies (16 atoms, 36 k-points, bands at 100 k-points): 4.8 min on 16 vCPUs (AMD EPYC).", "Together these used 2.7 vCPU-hours."]}}